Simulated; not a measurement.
{"defect": "N in place of O", "place": "2.1 Å from the electrode's outer plane at interface 1", "stack": "monoclinic HfO₂(010) between TiN(001) electrodes", "series": ["N in place of O, in a stack of monoclinic HfO₂(010) between TiN(001) electrodes, by its depth", "Impurities in place of O at interface 1, in a stack of monoclinic HfO₂(010) between TiN(001) electrodes, by the element", "N in place of O at the interface, for monoclinic HfO₂ between electrodes, by the electrode"], "model": "The clean cell has 288 atoms and an area of 107 Å², with sides of 10.6 and 10.7 Å. It repeats the electrode and the oxide with no vacuum, so it's a shorted capacitor with two interfaces, whose outer planes of metal are 21.5 Å apart. The electrode is 5 atomic planes of rock-salt TiN(001). It's strained by +2.5% and −3.0% in the plane, to fit the oxide, which has r²SCAN's lattice. The oxide has its exact formula, with no further oxygen for the electrode. From interface 1 to 2, its planes of 8 cations have 12, 12, 16, 16, 16, 16, 13 and 11 O atoms before, between and after them. The electrode has drawn O outwards, so that the oxide's outer layers are rebuilt and have O vacancies of their own. The learned potential PET-MAD annealed its faces from 2200 K, with springs that kept the electrode whole and the layers from mixing. r²SCAN took the lowest of 3 such stacks, tried 14 local disturbances on it (none of the last round lowered it by over 0.06 eV), and relaxed its atoms and period. It is one model, and a real interface has many structures. ", "method": "Plane-wave PAW DFT, with waves that fade out about a cutoff of 510 eV and end at 561, a shifted 2×2×1 k-mesh and 0.2 eV of Gaussian smearing, extrapolated to none. The meta-GGA r²SCAN relaxed all the atoms. The screened hybrid HSE06, the meta-GGA LAK and the GGA PBEsol are single points on its structures. Each functional's last run had a search for lower electronic states, and a free spin unless a note says otherwise. A hybrid gives the oxide the widest gap of these, and is the least suited to the metal. The learned potential PET-MAD relaxed 15 starts at this site. r²SCAN relaxed 2 of the resulting forms. Before r²SCAN's lowest form was chosen, another learned potential relaxed 64 distortions of the best so far, and r²SCAN relaxed 2 of the new forms that it gave. The lattice is the clean stack's. Every formation energy includes r²SCAN's step to a 4×4×1 mesh, which is −0.01 eV. The oxide's band edges are its bulk's in the same functional, lined up by the potential at its inner atoms. The cell is neutral, so any charge on the defect comes from the electrodes, whose Fermi level sets it. Every value is for this cell's 9.4 × 10¹³ defects per cm², with no correction to a lone defect. Inside the oxide that density favours smaller charges, lowers a positive defect's levels and raises a negative one's. No value has vibrations or temperature.", "known_errors": "Against 10 measured barriers for electrons, in stacks with stoichiometric interfaces, HSE06 was 1.34 eV off on average (42% of their size), mostly too low. That failed our check, as it did no better between like cases than predicting no change. Against 8 measured barriers for electrons, in stacks with oxidised interfaces, HSE06 was 0.80 eV off on average (25% of their size), mostly too low. That failed our check, as it did no better between like cases than predicting no change. A defect's shift of the barrier had the measured sign in 9 of 9 cases in HSE06, as a median over sites, though 7 of those medians were under 0.1 eV. No formation energy or size of a shift was checked. Where this model's barriers differ from a real gate's, a defect inside the oxide can take another charge there, and its energy differs by about its charge times that. In r²SCAN, doubling the cell's area (at one k-point) lowered the formation energies of charged defects inside the oxide by 0.07 to 0.21 eV in HfO₂ (four cases, averaging 3.5% of their mean size) and by 0.4 to 0.5 eV in SiO₂ (three, 23%). It moved two in amorphous Al₂O₃ by −0.1 and +0.7 eV, the second of which had rebuilt the small cell's glass, and two at an interface by up to 0.06 eV. A harder search, from other random starts, agreed within 0.02 eV in 22 of 23 sampled cases, and lowered one O vacancy in a glass by 1.4 eV (23%). Both used only PET-MAD. Further starts from another learned potential lowered 5 of 50 cases by over 0.1 eV, by a median of 0.4 eV (19%) and up to 4.8, and the method says whether this case had those. No search annealed, so a lower form can still be missed, above all in a glass.", "notes": ["In r²SCAN Hf129 has left its site, 2.8 Å from the electrode's outer plane at interface 1, for a place 2.9 Å away and 2.3 Å from the electrode's outer plane at interface 1. O137 also moved by over 1.7 Å. So the values are of the defect together with that rearrangement.", "In r²SCAN the bonding also changed over 5 Å from the defect (Hf131–O149, Hf153–O174, O149–Hf157 and Hf153–O169), which is particular to this model, and the bands' shifts include that dipole. Atoms there moved by up to 1.5 Å, so in another cell the energy could differ by half an eV or more.", "The barrier's shift is this form's, and not the defect's in general. In r²SCAN another form, in which no atom has left its site, is 1.30 eV higher, and at this cell's density shifts it by +0.20 eV instead of −0.01.", "The clean oxide has filled states of its own in its gap, 0.6 eV under the Fermi level in r²SCAN."], "conventions": "A formation energy exchanges atoms with N₂ molecules and O₂ molecules. Edges and peaks count from the Fermi level, and the near atoms' places from the defect, with z rising through the oxide from interface 1 to 2. The barrier runs from the Fermi level to the oxide's conduction edge. The bands' shift fades towards a far electrode because the two are shorted. The barrier's shift follows that of the bands back to the nearer interface, and a positive one raises the electrode's effective work function. A peak is one in the density of Kohn–Sham states on the oxide's atoms near the defect, between −5 and +2.8 eV, and isn't a charge transition level. An orbital of both spins that lay wholly on those atoms would count as two states.", "the_site_in_the_clean_stack_in_r²SCAN": [{"atom": "O126", "bonds_angstrom": ["Hf 1.97", "Hf 2.06", "Ti 2.10", "Hf 2.78"], "bader_charge": -1.33}], "shift_of_that_barrier_eV": {"HSE06": 0.0, "LAK": 0.0}, "agreement_of_the_functionals": {"formation_energy": "the same sign in all, with a spread of 0.17 eV, or 11% of its mean size", "shift_of_the_barrier": "within 0.02 eV of zero in all, with a spread of 0.01 eV"}, "relaxed_structure": {"r²SCAN": {"bonds_angstrom": {"N289": {"Ti105": 1.9, "Hf134": 1.94, "Hf136": 2.14}}, "new_bonds_between_host_atoms_angstrom": {"N108–Hf129": 2.24, "O124–Hf129": 2.24, "Hf129–O139": 2.17, "Hf131–O149": 2.12, "Hf133–O137": 2.08, "Hf134–O150": 1.92, "O137–Hf157": 2.06, "O138–Hf153": 2.08, "O140–Hf158": 2.17, "Hf153–O174": 2.38, "Hf154–O173": 2.35}, "broken_bonds_angstrom": {"N101–Hf129": 3.7, "N106–Hf134": 3.46, "O121–Hf134": 3.6, "O122–Hf129": 4.8, "Hf129–O137": 3.91, "Hf129–O141": 3.89, "Hf134–O146": 3.63, "Hf135–O150": 3.78, "O149–Hf157": 3.59, "O150–Hf160": 3.48, "Hf153–O169": 3.24, "Hf154–O170": 3.37}, "largest_move_of_a_host_atom_angstrom": {"within 5 Å": 2.9, "beyond": 1.49}, "near_atoms_angstrom": {"N289": [0.0, 0.0, 0.0], "Ti105": [0.09, 0.21, -1.88], "Hf134": [-0.67, 1.56, 0.94], "Hf136": [-0.31, -2.02, 0.63], "O146": [-2.23, -1.55, -0.1], "O141": [0.63, -1.21, 2.36], "N102": [-0.24, -1.88, -2.08], "O123": [1.69, -2.36, -0.02], "N106": [-1.97, 0.66, -2.14], "N101": [2.13, -0.19, -2.12], "O138": [-1.89, 0.71, 2.33], "N98": [0.39, 2.31, -2.07], "O150": [0.56, 2.29, 2.23], "O122": [2.57, 2.07, -0.02], "Ti118": [-2.21, -1.47, -2.17], "O127": [-1.72, 2.97, -0.07], "Ti113": [1.75, -2.28, -2.14]}}}, "other_minima_without_the_electronic_search": {"r²SCAN": [{"eV_higher": 1.3, "bonded_to": "three Hf and one Ti"}]}, "electrons": {"HSE06": {"oxide_edges_nearest_the_defect_in_the_clean_stack_eV": {"valence": -4.67}, "those_edges_as_the_layer_of_defects_shifts_them_eV": {"valence": -4.67}, "peaks_that_it_adds_in_that_gap": [{"eV": -4.03, "state": "filled", "states_on_the_near_atoms": 1.2, "mostly_on": ["N289", "Hf134", "O146"]}, {"eV": -3.11, "state": "filled", "states_on_the_near_atoms": 1.4, "mostly_on": ["N289"]}], "bader_electrons_gained_by_the_electrode": -0.37, "bader_charges": {"N289": -1.61, "Ti105": 2.02, "Hf134": 2.57, "Hf136": 2.76}, "their_changes_from_the_clean_stack": {"Ti105": 0.09, "Hf134": -0.12, "Hf136": -0.01}, "spin_on_the_near_atoms_muB": 0.0, "shift_of_the_oxide's_bands_eV_by_distance_from_that_interface": {"5 Å": -0.07, "8 Å": 0.04, "11 Å": 0.0, "14 Å": 0.0, "17 Å": 0.0}}, "LAK": {"oxide_edges_nearest_the_defect_in_the_clean_stack_eV": {"valence": -3.98}, "those_edges_as_the_layer_of_defects_shifts_them_eV": {"valence": -3.96, "conduction": 0.84}, "peaks_that_it_adds_in_that_gap": [{"eV": -3.63, "state": "filled", "states_on_the_near_atoms": 1.4, "mostly_on": ["N289", "O146", "Hf134"]}, {"eV": -2.6, "state": "filled", "states_on_the_near_atoms": 1.4, "mostly_on": ["N289"]}], "bader_electrons_gained_by_the_electrode": -0.39, "bader_charges": {"N289": -1.62, "Ti105": 2.04, "Hf134": 2.57, "Hf136": 2.77}, "their_changes_from_the_clean_stack": {"Ti105": 0.09, "Hf134": -0.13, "Hf136": 0.0}, "spin_on_the_near_atoms_muB": 0.0, "shift_of_the_oxide's_bands_eV_by_distance_from_that_interface": {"5 Å": -0.07, "8 Å": 0.04, "11 Å": 0.0, "14 Å": 0.0, "17 Å": 0.0}}, "r²SCAN": {"oxide_edges_nearest_the_defect_in_the_clean_stack_eV": {"valence": -3.81}, "those_edges_as_the_layer_of_defects_shifts_them_eV": {"valence": -3.8, "conduction": 0.79}, "peaks_that_it_adds_in_that_gap": [{"eV": -3.51, "state": "filled", "states_on_the_near_atoms": 1.4, "mostly_on": ["N289", "O146", "Hf134"]}, {"eV": -2.51, "state": "filled", "states_on_the_near_atoms": 1.4, "mostly_on": ["N289"]}], "bader_electrons_gained_by_the_electrode": -0.36, "bader_charges": {"N289": -1.57, "Ti105": 1.97, "Hf134": 2.52, "Hf136": 2.72}, "their_changes_from_the_clean_stack": {"Ti105": 0.08, "Hf134": -0.12, "Hf136": -0.01}, "spin_on_the_near_atoms_muB": 0.0, "shift_of_the_oxide's_bands_eV_by_distance_from_that_interface": {"5 Å": -0.06, "8 Å": 0.03, "11 Å": -0.01, "14 Å": 0.0, "17 Å": 0.0}}, "PBEsol": {"oxide_edges_nearest_the_defect_in_the_clean_stack_eV": {"valence": -3.33}, "those_edges_as_the_layer_of_defects_shifts_them_eV": {"valence": -3.32}, "peaks_that_it_adds_in_that_gap": [{"eV": -3.14, "state": "filled", "states_on_the_near_atoms": 1.4, "mostly_on": ["N289", "O146", "Hf134"]}, {"eV": -2.23, "state": "filled", "states_on_the_near_atoms": 1.3, "mostly_on": ["N289"]}], "bader_electrons_gained_by_the_electrode": -0.33, "bader_charges": {"N289": -1.49, "Ti105": 1.86, "Hf134": 2.42, "Hf136": 2.6}, "their_changes_from_the_clean_stack": {"Ti105": 0.08, "Hf134": -0.11, "Hf136": -0.01}, "spin_on_the_near_atoms_muB": 0.0, "shift_of_the_oxide's_bands_eV_by_distance_from_that_interface": {"5 Å": -0.04, "8 Å": 0.02, "11 Å": -0.01, "14 Å": 0.0, "17 Å": 0.0}}}, "run_times": ["search of the defect's forms with the learned potential PET-MAD (288 atoms): 235 s on 16 vCPUs (AMD EPYC).", "relaxation with r²SCAN, 6 runs (288 atoms): 193 to 1,141 s each on 16 vCPUs (AMD EPYC, Intel Xeon).", "single point with r²SCAN, 4 runs (288 atoms): 371 to 1,691 s each on 32 vCPUs (AMD EPYC, Intel Xeon).", "relaxations with a learned potential, and not DFT (288 atoms): 13 s on one shared H100.", "single point with HSE06, 2 runs (288 atoms): 215 to 241 s each on one H200.", "single point with LAK, 2 runs (288 atoms): 1,003 to 1,484 s each on 32 vCPUs (AMD EPYC, Intel Xeon).", "single point with PBEsol, 2 runs (288 atoms): 452 to 891 s each on 32 vCPUs (AMD EPYC)."]}